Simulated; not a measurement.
{"formula": "SrZn3In9", "space_group": "C2/m", "property": "electric field gradients and quadrupole couplings", "method": {"name": "r²SCAN", "program": "dft", "known_error": "In our tests on 74 crystals, 83 quadrupole couplings of various elements lay typically 10% from the measured ones, and within 25% four times in five, though small ones can be far off."}, "notes": ["The gradients are for atoms at rest. Vzz is the tensor's principal value of largest size. A coupling is the size of eQVzz/h, for the isotope's tabulated quadrupole moment Q (Stone, IAEA, INDC(NDS)-0833, 2021). A site's number counts its element's sites in the structure's order.", "Spin–orbit coupling is left out, which can move the gradients at and beside In. In our tests it moved some heavy elements' by next to nothing, and Bi's in Bi₂Se₃ by over half."], "caution": "Some of these results are doubtful; see the notes after them.", "structure": {"cell": {"a": 5.589, "b": 16.755, "c": 7.273, "beta": 110.87}, "sites": [["Sr", "2a", 0, 0, 0], ["Zn", "2d", 0, 0.5, 0.5], ["Zn", "4e", 0.25, 0.25, 0], ["In", "2c", 0, 0, 0.5], ["In", "8j", 0.0904, 0.3858, 0.2202], ["In", "8j", 0.1528, 0.1828, 0.3393]], "relaxed_in": "r²SCAN", "starting_structure": "a calculated one from the Alexandria database"}, "values": {"sites": {"Sr": {"Vzz_1e21_V_per_m2": 2.73, "asymmetry": 0.73, "isotope": "87Sr", "quadrupole_coupling_size_MHz": 20.1, "highest_NQR_line_MHz": 3.2}, "Zn1": {"Vzz_1e21_V_per_m2": 2.58, "asymmetry": 0.79, "isotope": "67Zn", "quadrupole_coupling_size_MHz": 7.6, "highest_NQR_line_MHz": 2.08}, "Zn2": {"Vzz_1e21_V_per_m2": 2.27, "asymmetry": 0.65, "isotope": "67Zn", "quadrupole_coupling_size_MHz": 6.71, "highest_NQR_line_MHz": 1.88}, "In1": {"Vzz_1e21_V_per_m2": 10.1, "asymmetry": 0.88, "Vzz_axis": "along b", "isotope": "115In", "quadrupole_coupling_size_MHz": 188, "highest_NQR_line_MHz": 29.3}, "In2": {"Vzz_1e21_V_per_m2": 5.28, "asymmetry": 0.51, "Vzz_axis": "at 58° to its shortest bond (to Zn)", "isotope": "115In", "quadrupole_coupling_size_MHz": 98.5, "highest_NQR_line_MHz": 16.1}, "In3": {"Vzz_1e21_V_per_m2": -5.68, "asymmetry": 0.7, "Vzz_axis": "at 41° to its shortest bond (to Zn)", "isotope": "115In", "quadrupole_coupling_size_MHz": 106, "highest_NQR_line_MHz": 16.9}}}, "ground_state": {"method": "r²SCAN", "program": "dft", "energy_above_hull_meV_per_atom": 86, "magnetic_order": "none"}, "notes_on_the_results": {"notes": ["At In1, a coarser mesh of k-points changes the gradient by 5%.", "At In2, a coarser mesh of k-points changes the gradient by 8%.", "By Löwdin's projections, In1's p orbital along the axis of Vzz holds 0.55 electrons, and the two across it 0.79 each on average; In2's p orbital along the axis of Vzz holds 0.68 electrons, and the two across it 0.74 each on average; In3's p orbital along the axis of Vzz holds 0.76 electrons, and the two across it 0.62 each on average. These counts move charge from anions to cations, so they compare only between sites with like neighbours, and to about 0.03 electron. In our tests such counts followed large changes of a gradient, but not always those of about 10%.", "At Sr, Zn1 and Zn2, a coarser mesh of k-points may change the gradient by up to a quarter, or by 0.04 × 10²¹ V/m² where it is small.", "Where the asymmetry is near 1, Vzz's sign and axis say little."]}, "run_times": {"this_property": ["r²SCAN single point with electric field gradients, 2 runs (13 atoms): 13 s (270 k-points) and 20 s (648 k-points) on 16 vCPUs (AMD EPYC).", "r²SCAN single point (13 atoms, 270 k-points): 39 s on 16 vCPUs (Intel Xeon).", "Together these used 19 vCPU-minutes."]}}